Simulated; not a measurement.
{"formula": "CsNaPtF6", "space_group": "P312", "property": "effective masses", "method": {"name": "r²SCAN without spin–orbit coupling or phonons, as the bare bands' conductivity masses, averaged over each edge's carriers at 300 K", "program": "The DFT code and BoltzTraP2 26.3.1"}, "notes": ["A carrier's mass is the harmonic mean over directions.", "The distance to the next band is the least at one k-point, among the states within 0.1 eV of the edge.", "Spin–orbit coupling on its heavy atoms can change the masses markedly.", "Coordinates of k are in the reciprocal axes of the conventional cell.", "The remaining notes are on the crystal's structure and ground state.", "In our tests on compounds of Rh, Ir, Pd, Pt or Au with oxygen or a halogen, the gap in r²SCAN was typically 30 to 50% narrower than HSE06's, which may itself be too wide.", "With spin–orbit coupling a gap in r²SCAN is usually too narrow, so it needn't be nearer the real one than the gap without."], "caution": "Some of these results are doubtful; see the notes after them.", "structure": {"cell": {"a": 5.713, "c": 6.388}, "sites": [["Cs", "1a", 0, 0, 0], ["Na", "1d", "1/3", "2/3", 0.5], ["Pt", "1f", "2/3", "1/3", 0.5], ["F", "6l", 0.3915, 0.0474, 0.673]], "relaxed_in": "r²SCAN", "starting_structure": "a calculated one from the Alexandria database"}, "values": {"electron_mass_mₑ": 16, "electron_masses_by_direction_mₑ": {"in the ab plane": 16, "along c": 18}, "electron_density_of_states_mass_mₑ": 15, "effective_density_of_conduction_states_at_300_K_per_cm3": 1.5e+21, "conduction_bottom_at": "near k = (0.66, −0.33, 0.02)", "distance_to_the_next_conduction_band_eV": 0.0, "hole_mass_mₑ": 27, "hole_masses_by_direction_mₑ": {"in the ab plane": 22, "along c": 46}, "hole_density_of_states_mass_mₑ": 35, "effective_density_of_valence_states_at_300_K_per_cm3": 5.1e+21, "valence_top_at": "M", "distance_to_the_next_valence_band_eV": 0.0}, "ground_state": {"method": "r²SCAN", "program": "dft", "energy_above_hull_meV_per_atom": 28, "magnetic_order": "none"}, "notes_on_the_results": {"on_the_method": {"known_error": "We have no test on bands as narrow as its electrons' and holes', whose masses depend strongly on the functional, and whose real carriers often hop as small polarons."}}, "run_times": {"this_property": ["r²SCAN single point with band energies, 3 runs (9 atoms, 4×4×4 k-mesh): from 9 s (bands at 2 k-points) to 23 s (bands at 112 k-points) on 4 vCPUs (Intel Xeon), summing to 50 s.", "r²SCAN single point with band energies, 2 runs (9 atoms, 4×4×4 k-mesh, bands at 320 k-points): 19 to 30 s each on 16 vCPUs (Intel Xeon).", "BoltzTraP2, band interpolation and Boltzmann transport (9 atoms, 5 bands, 131 irreducible k-points): 6 s on 4 vCPUs (AMD EPYC).", "Together these used 17 vCPU-minutes."]}}